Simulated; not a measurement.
{"formula": "C14H16MnN2O6", "space_group": "P2_1/c", "property": "magnetic ordering temperature, exchange couplings and magnons", "method": {"name": "r²SCAN+rVV10 fit to collinear orders' energies, with a classical Monte Carlo", "program": "The DFT code and UppASD 6.0.2", "known_error": "On insulators in our tests, it came within a quarter of the measured ordering temperature for 8 of 17, and was mostly too high."}, "notes": ["These values belong to the calculated collinear order, which may well not be the real one, and another order would have others.", "The couplings are from the energies of collinear orders, with the relaxed crystal held. 11 runs were made, in cells of up to 156 atoms. The k-meshes have 8 to 20 points.", "The Curie–Weiss temperature is much rougher than an ordering temperature, and can have the wrong sign where couplings compete.", "A coupling's neighbours are the number of such pairs that an atom of its first site has, on average.", "With the same couplings, quantum spins S would have mean-field and Curie–Weiss temperatures (S + 1)/S times as large as these classical ones.", "For Cr, Mn, Fe and Ni, r²SCAN's couplings are about 1.2 to 2.2 times too strong (judging by Alaei et al., arXiv:2504.15764). Classical spins order too low, which partly hides that in the temperature.", "The remaining notes are on the crystal's structure and ground state.", "Without a U, the gap in r²SCAN+rVV10 of a compound with moments on an open d shell can be several times too narrow.", "r²SCAN+rVV10 can choose the wrong magnetic order, or give one to a crystal that really has none."], "caution": "Some of these results are doubtful; see the notes after them.", "structure": {"cell": {"a": 9.916, "b": 10.128, "c": 6.993, "beta": 103.08}, "sites": [["N", "4e", 0.1586, 0.1596, 0.0854], ["H", "4e", 0.0162, 0.2038, 0.6355], ["H", "4e", 0.1754, 0.7252, 0.6237], ["H", "4e", 0.1856, 0.6246, 0.8], ["H", "4e", 0.3149, 0.0363, 0.0483], ["H", "4e", 0.4047, 0.0485, 0.5691], ["H", "4e", 0.412, 0.6663, 0.3187], ["H", "4e", 0.4181, 0.7046, 0.9881], ["H", "4e", 0.4731, 0.6357, 0.5717], ["Mn", "2a", 0, 0, 0], ["C", "4e", 0.1197, 0.217, 0.6124], ["C", "4e", 0.1566, 0.5278, 0.1362], ["C", "4e", 0.2055, 0.1091, 0.6076], ["C", "4e", 0.2879, 0.1389, 0.0646], ["C", "4e", 0.3373, 0.1319, 0.5767], ["C", "4e", 0.3831, 0.2395, 0.0616], ["C", "4e", 0.4728, 0.7079, 0.4556], ["O", "4e", 0.0671, 0.5433, 0.2359], ["O", "4e", 0.1629, 0.6313, 0.6565], ["O", "4e", 0.2101, 0.6209, 0.0581]], "relaxed_in": "r²SCAN+rVV10", "starting_structure": "a measured one from the Crystallography Open Database"}, "values": {"curie_temperature_K": 0.23, "mean_field_temperature_K": 0.76, "curie_weiss_temperature_K": 0.76, "model_keeps_the_order": true, "magnon_bandwidth_meV": 0.2, "mean_spins_with_what_they_induce_μB": {"Mn": 5.0}, "chief_couplings": [{"pair": "Mn–Mn", "distance_Å": 6.15, "neighbours": 4, "J_meV": 0.06}, {"pair": "Mn–Mn", "distance_Å": 6.99, "neighbours": 2, "J_meV": -0.03}]}, "ground_state": {"method": "r²SCAN+rVV10", "program": "dft", "energy_above_hull_meV_per_atom": 142, "magnetic_order": "ferromagnetic", "kind_of_order_is_decided_in_this_method": false}, "notes_on_the_results": {"notes": ["They are fitted to E = −Σ J e·e over pairs of unit vectors, so a positive J favours parallel spins. There are 3 couplings, out to 9.9 Å, which take in those of longer bonds. Of the couplings, 1 is too small to tell from none, and taken as none. The fit misses the energies by 0.00 meV per spin, where those energies span 0.25 meV per spin.", "All of one atom's couplings add up to: Mn +0.20 meV.", "In the model this order is stable against every small turn, so no spiral, canting or other order lies lower.", "In one direction its order has next to no stiffness, since its layers or chains are hardly coupled or since couplings cancel, and a lone layer or chain of such spins never quite orders. So the Monte Carlo's figure is only an estimate: the temperature at which the order spreads across the finite sample that was simulated, or across one of its layers. Whether and where the real crystal orders would depend on its anisotropy and on quantum fluctuations, which are left out.", "The magnons are from linear spin-wave theory without anisotropy, and some spins twist almost freely, at least in one direction, so no stiffness is given for the long waves.", "The remaining notes are on the crystal's structure and ground state.", "Its volume ends 5% smaller than in the measured structure from which it began. The calculation leaves out thermal and zero-point expansion.", "The magnetic order is undecided, since the lowest states are too close to rank with confidence."]}, "run_times": {"this_property": ["r²SCAN+rVV10 single point, 11 runs (spin-polarised): from 16 s (78 atoms, 20 k-points) to 43 s (156 atoms, 12 k-points) on 16 vCPUs (AMD EPYC), summing to 5.6 min.", "UppASD, classical Heisenberg Monte Carlo temperature scan with the model's ground state and spin waves (2 spins and 6 couplings per cell, supercells of some thousands of spins): 29 s on 16 vCPUs (AMD EPYC).", "Together these used 97 vCPU-minutes."]}}